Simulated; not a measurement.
{"formula": "BaRuO3", "space_group": "P6_3/mmc", "property": "dilute substitutional solute", "of": {"solute": "Al"}, "method": {"name": "r²SCAN supercell, relaxed in a fixed cell and corrected for its strain", "program": "dft", "known_error": "In pure non-magnetic metals, plain r²SCAN missed 22 measured heats of solution by 0.13 eV on average and up to 0.5, 32 changes of volume by 0.6 Å³ and up to 3.8, with transition metals' the worst, and 18 bindings with a vacancy by 0.07 eV and up to 0.2, and all three heats at saturation were 0.3 to 0.7 eV too high; no compound was checked; no magnet was checked in this functional."}, "notes": ["One atom of Al took the place of one of Ru or Ba or O in an antiferromagnetic supercell of 60 atoms that repeats every 9.5 Å, and the atoms were relaxed in the fixed cell. Each of five unlike sites was calculated.", "An element's sites are numbered in the order in which the structure lists them.", "The remaining notes are on the crystal's structure and ground state.", "Without a U, r²SCAN can turn an insulating oxide or halide with moments into a metal.", "r²SCAN can give a metal moments that are too large, or that the real one lacks, and can choose the wrong order."], "caution": "The crystal's structure or ground state is in some doubt; see the notes after the results.", "values": {"replaces": "Ru", "heat_of_solution_from_its_element_eV": -6.82, "chemical_potential_of_the_replaced_atom_for_that_heat_from_its_element_eV": -1.73, "heat_of_solution_at_saturation_eV": 0.04, "change_of_volume_Å3_per_solute_atom": -3.8}, "structure": {"cell": {"a": 5.748, "c": 9.539}, "sites": [["Ba", "2a", 0, 0, 0], ["Ba", "2c", "1/3", "2/3", 0.25], ["Ru", "4f", "1/3", "2/3", 0.6152], ["O", "6g", 0.5, 0, 0], ["O", "6h", 0.821, 0.642, 0.25]], "relaxed_in": "r²SCAN", "starting_structure": "a calculated one from the Materials Project"}, "ground_state": {"method": "r²SCAN", "program": "dft", "energy_above_hull_meV_per_atom": 0, "magnetic_order": "antiferromagnetic"}, "notes_on_the_results": {"notes": ["Its heat of solution on Ru is −6.82 eV, counted from fcc Al (space group Fm-3m), so dissolving it gives off heat. That is for the growth of the host that favours the solute most, with a chemical potential, counted from the element at 0 K, of −1.73 eV for Ru, in equilibrium with O₂ gas at 1000 K and 1 bar and solid Ba₅Ru₃O₁₂ (structure by analogy). The heat would be −2.09 eV on Ba2, −1.88 eV on Ba1, 1.12 eV on O2 and 2.34 eV on O1, in the growth that favours each. So those differences needn't be site preferences. The Al prefers the site of Ru to that of Ba2 by 5.00 eV where the host is grown poorest in Ru, the site of Ru to that of Ba2 by 4.46 eV where it is poorest in Ba, and the site of Ru to that of Ba2 by 4.47 eV where it is poorest in O. At saturation the heat on Ru is 0.04 eV, with chemical potentials, counted from the elements at 0 K, of −6.73 eV for Al and −1.59 eV for Ru, in equilibrium with solid Ba₂AlRuO₆ from our own calculations. That heat depends on how stable solid Ba₂AlRuO₆ really is, for which only a predicted structure was used. The higher the heat at saturation, the less dissolves.", "With the Al on Ru, relaxing moves the nearest atoms: 6 O by 0.06 Å inwards on average. The Al ends 0.11 Å off the site, and as nearest neighbours has 6 O at 1.89 to 1.99 Å. By the cell's stress and the host's bulk modulus, each atom of Al would shrink the crystal by 3.8 Å³, or 28% of a mean atom's volume. The Al itself has next to no moment. The cell has a net moment of 1.27 μB.", "On Ba2 the Al would change the volume by +0.3 Å³, ends 1.47 Å off the site, and has 4 O at 1.83 Å. On O2 it would change the volume by +7.3 Å³, ends 1.15 Å off the site, and has 2 O at 1.80 Å. On O1 it would change the volume by +15.3 Å³, ends 1.29 Å off the site, and has 2 O at 1.79 Å.", "With the Al on Ba1, a check fails. One Ba lies 7.5 Å away, about as far as the supercell reaches, yet its bond to one O, which is 4.9 Å from the defect, goes from 2.98 to 3.25 Å. So the distortion may be that of the defect and its copies together, and a lone one's may differ. That bears only on a much dearer site's figure.", "No site between the atoms was calculated. Each cell was relaxed again after the Al had been pushed 0.3 Å off its place, so that no symmetry could hold it. That lowered the cell's energy by 3.53 eV for the lone Al on Ba2, 3.42 eV for the lone Al on Ba1 and 2.66 eV for the lone Al on O1, and the results above are for those forms. A lower form may still have been missed. Zero-point motion and the entropy of vibrations are left out.", "The remaining notes are on the crystal's structure and ground state.", "The Ru ions lie on a symmetry axis and, by a rough count from the net moment, may have their d level partly filled, and no run started from a Jahn–Teller distortion that alternates from ion to ion. So r²SCAN could have missed a gap that needs such a distortion, or an order of the orbitals or charges.", "The ground state leaves out spin–orbit coupling, which is strong on Ru, and can change or remove the moments, and with them the order and any gap."]}, "run_times": {"this_property": ["Choice of a supercell: 1 s on 16 vCPUs (AMD EPYC).", "r²SCAN single point (20 atoms, 648 k-points, spin-polarised): 86 s on 4 vCPUs (Intel Xeon 6975P-C).", "r²SCAN single point, 11 runs (spin-polarised): from 29 s (20 atoms, 648 k-points) to 14 min (60 atoms, 6×6×6 k-mesh) on 16 vCPUs (AMD EPYC), summing to 64 min.", "r²SCAN relaxation in a fixed cell, 19 runs (60 atoms, 3×3×3 k-mesh, spin-polarised): from 41 s (5 steps) to 8.2 min (22 steps) on 16 vCPUs (AMD EPYC), summing to 45 min.", "Together these used 29 vCPU-hours.", "Its runs, timed or not, include those on the perfect crystal, but not any shared ones behind its elements' energies and its competing phases."]}}